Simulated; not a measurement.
{"material": "amorphous Ga₀.₉In₀.₁O₁.₅ on 4H-SiC", "family": "amorphous insulators on GaN and silicon carbide", "design": {"channel": "4H-SiC", "host": "Ga", "guest": "In", "share": 0.1, "nitrogen": 0}, "what": "one periodic stack of amorphous Ga₀.₉In₀.₁O₁.₅ and 4H-SiC(0001), with two interfaces", "formula": "Ga41In5C120H24O81Si120", "method": "Quenched from the melt with the learned potential PET-MAD, and partly relaxed in r²SCAN with the channel's inner planes held. The barriers use this stack's line-up, HSE06 edges for the channel, and dielectric-dependent PBE0 edges for the vibrating glass. The channel is two mirrored halves, whose backs are capped with hydrogen and face each other across a gap.", "check_against_measurements": {"summary": "Barriers for holes were compared with 18 photoemission values from three groups, mostly of simple oxides on GaN. A change of insulator within one group's values was 0.63 eV off, against 1.03 eV for predicting no change, but among the metal oxides alone it was hardly better than predicting no change. Barriers for electrons failed the same check (1.6 eV off, no better than no change), and oxynitrides, the interface's own dipole and the other properties are unchecked.", "properties": {"barrier for holes": {"bar": "missed, with an error in a change of 0.63 eV, where 0.5 was allowed and predicting no change gives 1.03", "least_change_taken_as_resolved": "0.65 eV"}}, "failed": {"barrier for electrons": "an error in a change of 1.63 eV, against a bar of 0.50 and 1.60 for predicting no change"}}, "known_limit": "Against 12 measured cases on GaN and SiC, ten of this method's conduction edges were within about 0.8 eV, as often high as low. MgO's was about 3 eV too low, and that of an oxide of Al and Ti 1.5 eV too high. So a change in the barrier for electrons between insulators was no better than predicting none.", "caveats": ["By our own rule, a cell is partly crystallised if its cations' strongest Bragg peak is over half a perfect crystal's. Glassy ones have 0.15 to 0.4 of it, and some lie between.", "The hybrid's gaps of these glasses can miss those of real films by about 2 eV either way. Silica's is 9.9 eV against a measured 8.9 (Afanas'ev and Stesmans, 2000), and MgO's barriers on GaN are 2.3 eV for holes and 0.1 for electrons, against a measured 1.2 and 2.8 (Supardan and colleagues, 2019)."], "quench_ps": 13.8, "partly_crystallised": false, "strongest_bragg_peak_of_the_cations": 0.228, "barriers_ev": {"electrons": -1.352, "holes": 2.54}, "r2scan_gap_at_one_k_point_ev": 1.611, "largest_force_left_ev_angstrom": 0.105, "structure_from_learned_potential": {"lattice_angstrom": [[9.228, 5.328, 0.0], [-9.228, 5.328, 0.0], [0.0, 0.0, 45.026]], "sites_fractional": [["Si", 0.9992, 0.5016, 0.6097], ["Si", 0.1662, 0.8363, 0.6081], ["Si", 0.001, 0.0028, 0.6088], ["Si", 0.17, 0.3368, 0.6075], ["Si", 0.3343, 0.6653, 0.6077], ["Si", 0.3351, 0.1694, 0.6089], ["Si", 0.5007, 0.5002, 0.6083], ["Si", 0.6682, 0.8381, 0.6104], ["Si", 0.4946, 0.9957, 0.6101], ["Si", 0.6694, 0.3393, 0.61], ["Si", 0.8352, 0.6696, 0.6085], ["Si", 0.8394, 0.1724, 0.6098], ["C", 0.1668, 0.6688, 0.5954], ["C", 0.3339, 0.0021, 0.5949], ["C", 0.1681, 0.1678, 0.5946], ["C", 0.3357, 0.5005, 0.5937], ["C", 0.5014, 0.8352, 0.595], ["C", 0.5017, 0.334, 0.5947], ["C", 0.6676, 0.6698, 0.5956], ["C", 0.8347, 0.0032, 0.5954], ["C", 0.6662, 0.1672, 0.5976], ["C", 0.8337, 0.5026, 0.5945], ["C", 0.0001, 0.8359, 0.5946], ["C", 0.0028, 0.337, 0.5944], ["Si", 0.1662, 0.6668, 0.5531], ["Si", 0.3337, 0.0005, 0.5528], ["Si", 0.1668, 0.1666, 0.5528], ["Si", 0.3337, 0.4999, 0.5524], ["Si", 0.5006, 0.8341, 0.553], ["Si", 0.5004, 0.3333, 0.5529], ["Si", 0.6667, 0.6674, 0.5532], ["Si", 0.8334, 0.0006, 0.5533], ["Si", 0.6665, 0.1667, 0.5539], ["Si", 0.8332, 0.5003, 0.5529], ["Si", 0.9998, 0.8336, 0.5527], ["Si", 0.0003, 0.334, 0.5529], ["C", 0.1667, 0.5, 0.5388], ["C", 0.3333, 0.8333, 0.5388], ["C", 0.1667, 1.0, 0.5388], ["C", 0.3333, 0.3333, 0.5388], ["C", 0.5, 0.6667, 0.5388], ["C", 0.5, 0.1667, 0.5388], ["C", 0.6667, 0.5, 0.5388], ["C", 0.8333, 0.8333, 0.5388], ["C", 0.6667, 1.0, 0.5388], ["C", 0.8333, 0.3333, 0.5388], ["C", 0.0, 0.6667, 0.5388], ["C", 0.0, 0.1667, 0.5388], ["Si", 0.1667, 0.5, 0.4968], ["Si", 0.3333, 0.8333, 0.4968], ["Si", 0.1667, 1.0, 0.4968], ["Si", 0.3333, 0.3333, 0.4968], ["Si", 0.5, 0.6667, 0.4968], ["Si", 0.5, 0.1667, 0.4968], ["Si", 0.6667, 0.5, 0.4968], ["Si", 0.8333, 0.8333, 0.4968], ["Si", 0.6667, 1.0, 0.4968], ["Si", 0.8333, 0.3333, 0.4968], ["Si", 0.0, 0.6667, 0.4968], ["Si", 0.0, 0.1667, 0.4968], ["C", 0.1667, 0.6667, 0.4828], ["C", 0.3333, 0.0, 0.4828], ["C", 0.1667, 0.1667, 0.4828], ["C", 0.3333, 0.5, 0.4828], ["C", 0.5, 0.8333, 0.4828], ["C", 0.5, 0.3333, 0.4828], ["C", 0.6667, 0.6667, 0.4828], ["C", 0.8333, 0.0, 0.4828], ["C", 0.6667, 0.1667, 0.4828], ["C", 0.8333, 0.5, 0.4828], ["C", 0.0, 0.8333, 0.4828], ["C", 0.0, 0.3333, 0.4828], ["Si", 0.1667, 0.6667, 0.4409], ["Si", 0.3333, 0.0, 0.4409], ["Si", 0.1667, 0.1667, 0.4409], ["Si", 0.3333, 0.5, 0.4409], ["Si", 0.5, 0.8333, 0.4409], ["Si", 0.5, 0.3333, 0.4409], ["Si", 0.6667, 0.6667, 0.4409], ["Si", 0.8333, 0.0, 0.4409], ["Si", 0.6667, 0.1667, 0.4409], ["Si", 0.8333, 0.5, 0.4409], ["Si", 0.0, 0.8333, 0.4409], ["Si", 0.0, 0.3333, 0.4409], ["C", 1.0, 0.5, 0.427], ["C", 0.1667, 0.8333, 0.427], ["C", 0.0, 0.0, 0.427], ["C", 0.1667, 0.3333, 0.427], ["C", 0.3333, 0.6667, 0.427], ["C", 0.3333, 0.1667, 0.427], ["C", 0.5, 0.5, 0.427], ["C", 0.6667, 0.8333, 0.427], ["C", 0.5, 1.0, 0.427], ["C", 0.6667, 0.3333, 0.427], ["C", 0.8333, 0.6667, 0.427], ["C", 0.8333, 0.1667, 0.427], ["Si", 1.0, 0.5, 0.3849], ["Si", 0.1667, 0.8333, 0.3849], ["Si", 0.0, 0.0, 0.3849], ["Si", 0.1667, 0.3333, 0.3849], ["Si", 0.3333, 0.6667, 0.3849], ["Si", 0.3333, 0.1667, 0.3849], ["Si", 0.5, 0.5, 0.3849], ["Si", 0.6667, 0.8333, 0.3849], ["Si", 0.5, 1.0, 0.3849], ["Si", 0.6667, 0.3333, 0.3849], ["Si", 0.8333, 0.6667, 0.3849], ["Si", 0.8333, 0.1667, 0.3849], ["C", 0.1667, 0.6667, 0.3709], ["C", 0.3333, 0.0, 0.3709], ["C", 0.1667, 0.1667, 0.3709], ["C", 0.3333, 0.5, 0.3709], ["C", 0.5, 0.8333, 0.3709], ["C", 0.5, 0.3333, 0.3709], ["C", 0.6667, 0.6667, 0.3709], ["C", 0.8333, 0.0, 0.3709], ["C", 0.6667, 0.1667, 0.3709], ["C", 0.8333, 0.5, 0.3709], ["C", 0.0, 0.8333, 0.3709], ["C", 0.0, 0.3333, 0.3709], ["H", 0.1667, 0.6667, 0.3472], ["H", 0.3333, 0.0, 0.3472], ["H", 0.1667, 0.1667, 0.3472], ["H", 0.3333, 0.5, 0.3472], ["H", 0.5, 0.8333, 0.3472], ["H", 0.5, 0.3333, 0.3472], ["H", 0.6667, 0.6667, 0.3472], ["H", 0.8333, 0.0, 0.3472], ["H", 0.6667, 0.1667, 0.3472], ["H", 0.8333, 0.5, 0.3472], ["H", 0.0, 0.8333, 0.3472], ["H", 0.0, 0.3333, 0.3472], ["Si", 0.0016, 0.5013, 0.9996], ["Si", 0.1657, 0.8357, 0.9998], ["Si", 0.0014, 0.0013, 0.9995], ["Si", 0.1658, 0.3337, 0.0007], ["Si", 0.3307, 0.6654, 0.0002], ["Si", 0.3323, 0.1681, 0.9995], ["Si", 0.4999, 0.5031, 0.0], ["Si", 0.6645, 0.834, 0.9995], ["Si", 0.5001, 0.9996, 0.9993], ["Si", 0.671, 0.3394, 0.9983], ["Si", 0.8326, 0.6696, 0.0007], ["Si", 0.8363, 0.1706, 0.9989], ["C", 0.1663, 0.6691, 0.0137], ["C", 0.3337, 0.0016, 0.0134], ["C", 0.1664, 0.1678, 0.0141], ["C", 0.3322, 0.5003, 0.0143], ["C", 0.4983, 0.8329, 0.0139], ["C", 0.5005, 0.335, 0.013], ["C", 0.6664, 0.6686, 0.0143], ["C", 0.8334, 0.0009, 0.013], ["C", 0.6669, 0.1684, 0.0128], ["C", 0.8365, 0.5039, 0.0138], ["C", 0.0002, 0.8354, 0.0141], ["C", 0.0013, 0.3362, 0.0143], ["Si", 0.1664, 0.6671, 0.0558], ["Si", 0.3336, 0.0004, 0.0555], ["Si", 0.1665, 0.1668, 0.0559], ["Si", 0.3331, 0.5, 0.056], ["Si", 0.4998, 0.8333, 0.0557], ["Si", 0.5001, 0.3335, 0.0552], ["Si", 0.6666, 0.667, 0.0559], ["Si", 0.8333, 0.0001, 0.0553], ["Si", 0.6667, 0.1671, 0.0551], ["Si", 0.8339, 0.5005, 0.0556], ["Si", 0.0, 0.8337, 0.0559], ["Si", 0.0001, 0.3338, 0.0559], ["C", 0.1667, 0.5, 0.0698], ["C", 0.3333, 0.8333, 0.0698], ["C", 0.1667, 1.0, 0.0698], ["C", 0.3333, 0.3333, 0.0698], ["C", 0.5, 0.6667, 0.0698], ["C", 0.5, 0.1667, 0.0698], ["C", 0.6667, 0.5, 0.0698], ["C", 0.8333, 0.8333, 0.0698], ["C", 0.6667, 1.0, 0.0698], ["C", 0.8333, 0.3333, 0.0698], ["C", 0.0, 0.6667, 0.0698], ["C", 0.0, 0.1667, 0.0698], ["Si", 0.1667, 0.5, 0.1118], ["Si", 0.3333, 0.8333, 0.1118], ["Si", 0.1667, 1.0, 0.1118], ["Si", 0.3333, 0.3333, 0.1118], ["Si", 0.5, 0.6667, 0.1118], ["Si", 0.5, 0.1667, 0.1118], ["Si", 0.6667, 0.5, 0.1118], ["Si", 0.8333, 0.8333, 0.1118], ["Si", 0.6667, 1.0, 0.1118], ["Si", 0.8333, 0.3333, 0.1118], ["Si", 0.0, 0.6667, 0.1118], ["Si", 0.0, 0.1667, 0.1118], ["C", 0.1667, 0.6667, 0.1258], ["C", 0.3333, 0.0, 0.1258], ["C", 0.1667, 0.1667, 0.1258], ["C", 0.3333, 0.5, 0.1258], ["C", 0.5, 0.8333, 0.1258], ["C", 0.5, 0.3333, 0.1258], ["C", 0.6667, 0.6667, 0.1258], ["C", 0.8333, 0.0, 0.1258], ["C", 0.6667, 0.1667, 0.1258], ["C", 0.8333, 0.5, 0.1258], ["C", 0.0, 0.8333, 0.1258], ["C", 0.0, 0.3333, 0.1258], ["Si", 0.1667, 0.6667, 0.1678], ["Si", 0.3333, 0.0, 0.1678], ["Si", 0.1667, 0.1667, 0.1678], ["Si", 0.3333, 0.5, 0.1678], ["Si", 0.5, 0.8333, 0.1678], ["Si", 0.5, 0.3333, 0.1678], ["Si", 0.6667, 0.6667, 0.1678], ["Si", 0.8333, 0.0, 0.1678], ["Si", 0.6667, 0.1667, 0.1678], ["Si", 0.8333, 0.5, 0.1678], ["Si", 0.0, 0.8333, 0.1678], ["Si", 0.0, 0.3333, 0.1678], ["C", 1.0, 0.5, 0.1816], ["C", 0.1667, 0.8333, 0.1816], ["C", 0.0, 0.0, 0.1816], ["C", 0.1667, 0.3333, 0.1816], ["C", 0.3333, 0.6667, 0.1816], ["C", 0.3333, 0.1667, 0.1816], ["C", 0.5, 0.5, 0.1816], ["C", 0.6667, 0.8333, 0.1816], ["C", 0.5, 1.0, 0.1816], ["C", 0.6667, 0.3333, 0.1816], ["C", 0.8333, 0.6667, 0.1816], ["C", 0.8333, 0.1667, 0.1816], ["Si", 1.0, 0.5, 0.2237], ["Si", 0.1667, 0.8333, 0.2237], ["Si", 0.0, 0.0, 0.2237], ["Si", 0.1667, 0.3333, 0.2237], ["Si", 0.3333, 0.6667, 0.2237], ["Si", 0.3333, 0.1667, 0.2237], ["Si", 0.5, 0.5, 0.2237], ["Si", 0.6667, 0.8333, 0.2237], ["Si", 0.5, 1.0, 0.2237], ["Si", 0.6667, 0.3333, 0.2237], ["Si", 0.8333, 0.6667, 0.2237], ["Si", 0.8333, 0.1667, 0.2237], ["C", 0.1667, 0.6667, 0.2377], ["C", 0.3333, 0.0, 0.2377], ["C", 0.1667, 0.1667, 0.2377], ["C", 0.3333, 0.5, 0.2377], ["C", 0.5, 0.8333, 0.2377], ["C", 0.5, 0.3333, 0.2377], ["C", 0.6667, 0.6667, 0.2377], ["C", 0.8333, 0.0, 0.2377], ["C", 0.6667, 0.1667, 0.2377], ["C", 0.8333, 0.5, 0.2377], ["C", 0.0, 0.8333, 0.2377], ["C", 0.0, 0.3333, 0.2377], ["H", 0.1667, 0.6667, 0.2614], ["H", 0.3333, 0.0, 0.2614], ["H", 0.1667, 0.1667, 0.2614], ["H", 0.3333, 0.5, 0.2614], ["H", 0.5, 0.8333, 0.2614], ["H", 0.5, 0.3333, 0.2614], ["H", 0.6667, 0.6667, 0.2614], ["H", 0.8333, 0.0, 0.2614], ["H", 0.6667, 0.1667, 0.2614], ["H", 0.8333, 0.5, 0.2614], ["H", 0.0, 0.8333, 0.2614], ["H", 0.0, 0.3333, 0.2614], ["O", 0.5768, 0.8776, 0.6984], ["O", 0.3091, 0.1583, 0.7434], ["O", 0.3165, 0.1592, 0.9631], ["O", 0.3838, 0.9045, 0.7465], ["O", 0.3309, 0.5568, 0.8537], ["O", 0.1607, 0.0286, 0.9121], ["Ga", 0.162, 0.1747, 0.9386], ["In", 0.3442, 0.0156, 0.9333], ["O", 0.6507, 0.8267, 0.9632], ["Ga", 0.5225, 0.5912, 0.7186], ["Ga", 0.9334, 0.3645, 0.8275], ["O", 0.0429, 0.6435, 0.7424], ["Ga", 0.1089, 0.5627, 0.771], ["O", 0.4524, 0.0945, 0.7008], ["O", 0.9169, 0.3189, 0.7558], ["O", 0.9881, 0.4973, 0.6452], ["Ga", 0.612, 0.632, 0.7811], ["O", 0.9998, 0.1716, 0.914], ["O", 0.239, 0.9814, 0.7938], ["O", 0.0192, 0.0012, 0.963], ["Ga", 0.9987, 0.2298, 0.781], ["O", 0.6866, 0.3627, 0.9632], ["O", 0.6618, 0.0096, 0.9139], ["Ga", 0.8259, 0.9953, 0.9044], ["O", 0.9989, 0.0022, 0.6458], ["O", 0.1779, 0.2136, 0.6916], ["O", 0.6733, 0.525, 0.9166], ["O", 0.6812, 0.6113, 0.8189], ["O", 0.5066, 0.3776, 0.8641], ["Ga", 0.4883, 0.2573, 0.7242], ["O", 0.158, 0.8344, 0.9629], ["In", 0.6722, 0.0087, 0.8328], ["O", 0.8326, 0.8335, 0.9171], ["O", 0.3387, 0.1708, 0.6459], ["O", 0.0362, 0.9875, 0.8454], ["Ga", 0.4435, 0.797, 0.6683], ["O", 0.2242, 0.5252, 0.7454], ["Ga", 0.2159, 0.8068, 0.7238], ["O", 0.457, 0.8677, 0.8222], ["O", 0.8411, 0.6802, 0.6454], ["O", 0.4585, 0.9671, 0.6471], ["Ga", 0.7509, 0.8735, 0.6852], ["O", 0.5485, 0.1204, 0.7977], ["Ga", 0.8303, 0.5853, 0.8038], ["Ga", 0.0014, 0.8364, 0.6669], ["O", 0.2279, 0.716, 0.7964], ["O", 0.6587, 0.6684, 0.6904], ["O", 0.9475, 0.0559, 0.758], ["Ga", 0.3848, 0.9242, 0.7877], ["O", 0.6193, 0.7503, 0.7491], ["Ga", 0.8425, 0.3638, 0.6705], ["O", 0.6615, 0.8502, 0.6465], ["Ga", 0.674, 0.5195, 0.6702], ["O", 0.4172, 0.3018, 0.811], ["Ga", 0.2966, 0.1719, 0.7833], ["Ga", 0.718, 0.2413, 0.7753], ["O", 0.8348, 0.3433, 0.9153], ["Ga", 0.3418, 0.5094, 0.9383], ["Ga", 0.3869, 0.4171, 0.8399], ["Ga", 0.5027, 0.3651, 0.9052], ["O", 0.8548, 0.1828, 0.9637], ["O", 0.7235, 0.8761, 0.8023], ["Ga", 0.344, 0.357, 0.6711], ["O", 0.4902, 0.9841, 0.9631], ["Ga", 0.508, 0.8461, 0.935], ["O", 0.6827, 0.3602, 0.6465], ["Ga", 0.0202, 0.1925, 0.6676], ["O", 0.0178, 0.3669, 0.694], ["Ga", 0.1596, 0.6636, 0.9351], ["Ga", 0.7477, 0.9333, 0.763], ["Ga", 0.8269, 0.5329, 0.7346], ["Ga", 0.9759, 0.3182, 0.936], ["Ga", 0.8166, 0.4932, 0.9347], ["O", 0.4987, 0.5211, 0.9641], ["O", 0.2089, 0.2844, 0.8612], ["O", 0.1628, 0.8553, 0.6448], ["In", 0.8238, 0.8204, 0.8378], ["O", 0.6633, 0.171, 0.8591], ["O", 0.268, 0.7192, 0.6949], ["O", 0.5076, 0.3855, 0.6954], ["O", 0.806, 0.404, 0.8061], ["In", 0.082, 0.0472, 0.7217], ["O", 0.1808, 0.3341, 0.6439], ["Ga", 0.3277, 0.0179, 0.6684], ["O", 0.8222, 0.5142, 0.6946], ["O", 0.1719, 0.9199, 0.6984], ["In", 0.5044, 0.2034, 0.8394], ["O", 0.6631, 0.3363, 0.7467], ["O", 0.4979, 0.6746, 0.9188], ["O", 0.1636, 0.4855, 0.9169], ["O", 0.7912, 0.6251, 0.7657], ["O", 0.1684, 0.3318, 0.9636], ["O", 0.863, 0.1918, 0.6459], ["O", 0.3159, 0.6526, 0.9636], ["O", 0.913, 0.857, 0.7], ["Ga", 0.9871, 0.8316, 0.9377], ["O", 0.9716, 0.7324, 0.8263], ["Ga", 0.165, 0.4256, 0.8765], ["O", 0.6895, 0.0662, 0.7502], ["Ga", 0.6731, 0.1815, 0.9007], ["O", 0.9917, 0.6665, 0.9211], ["O", 0.3392, 0.6535, 0.6432], ["O", 0.09, 0.4313, 0.8005], ["O", 0.5073, 0.1916, 0.9094], ["O", 0.8292, 0.6812, 0.964], ["Ga", 0.3118, 0.4497, 0.7686], ["Ga", 0.3405, 0.6681, 0.8211], ["Ga", 0.5673, 0.0285, 0.7168], ["O", 0.7277, 0.213, 0.6983], ["O", 0.1864, 0.2647, 0.7809], ["O", 0.4825, 0.4749, 0.7525], ["O", 0.7638, 0.9375, 0.865], ["O", 0.0004, 0.4137, 0.8636], ["O", 0.5024, 0.4866, 0.6445], ["O", 0.2957, 0.0372, 0.8549], ["Ga", 0.1949, 0.524, 0.703], ["O", 0.0095, 0.5002, 0.9626], ["O", 0.3578, 0.5169, 0.6947], ["Ga", 0.8737, 0.219, 0.7199], ["O", 0.327, 0.3435, 0.9182], ["Ga", 0.6616, 0.6773, 0.9371], ["Ga", 0.1765, 0.1035, 0.8729], ["Ga", 0.1429, 0.9082, 0.8291], ["O", 0.418, 0.5668, 0.8006], ["O", 0.8489, 0.1791, 0.8089], ["O", 0.8884, 0.0751, 0.6989], ["O", 0.3284, 0.8212, 0.9182]]}, "structure_after_r2scan": {"lattice_angstrom": [[9.228, 5.328, 0.0], [-9.228, 5.328, 0.0], [0.0, 0.0, 45.026]], "sites_fractional": [["Si", 0.9989, 0.4992, 0.6097], ["Si", 0.1659, 0.8339, 0.608], ["Si", 0.0004, 0.0003, 0.6085], ["Si", 0.1697, 0.3343, 0.6075], ["Si", 0.3339, 0.6629, 0.6077], ["Si", 0.3346, 0.1668, 0.6088], ["Si", 0.5003, 0.4976, 0.6083], ["Si", 0.6677, 0.8355, 0.6101], ["Si", 0.4944, 0.9934, 0.61], ["Si", 0.6688, 0.3366, 0.6097], ["Si", 0.8343, 0.6668, 0.6083], ["Si", 0.8389, 0.17, 0.6096], ["C", 0.1667, 0.6668, 0.5955], ["C", 0.3336, 0.0, 0.595], ["C", 0.1678, 0.1655, 0.5947], ["C", 0.3352, 0.4983, 0.5938], ["C", 0.5009, 0.833, 0.595], ["C", 0.5011, 0.3317, 0.5948], ["C", 0.667, 0.6675, 0.5957], ["C", 0.8341, 0.0009, 0.5954], ["C", 0.6658, 0.1649, 0.5976], ["C", 0.8335, 0.5004, 0.5945], ["C", 0.9996, 0.8334, 0.5946], ["C", 0.0026, 0.3349, 0.5944], ["Si", 0.1662, 0.6664, 0.5531], ["Si", 0.3336, 0.0002, 0.5528], ["Si", 0.1668, 0.1663, 0.5527], ["Si", 0.3336, 0.4995, 0.5524], ["Si", 0.5005, 0.8337, 0.553], ["Si", 0.5003, 0.3329, 0.5528], ["Si", 0.6665, 0.6668, 0.5532], ["Si", 0.8334, 0.0002, 0.5531], ["Si", 0.6663, 0.1661, 0.5538], ["Si", 0.8332, 0.5, 0.5528], ["Si", 0.9997, 0.8332, 0.5526], ["Si", 0.0005, 0.3337, 0.5528], ["C", 0.1667, 0.5, 0.5388], ["C", 0.3333, 0.8333, 0.5388], ["C", 0.1667, 1.0, 0.5388], ["C", 0.3333, 0.3333, 0.5388], ["C", 0.5, 0.6667, 0.5388], ["C", 0.5, 0.1667, 0.5388], ["C", 0.6667, 0.5, 0.5388], ["C", 0.8333, 0.8333, 0.5388], ["C", 0.6667, 1.0, 0.5388], ["C", 0.8333, 0.3333, 0.5388], ["C", 0.0, 0.6667, 0.5388], ["C", 0.0, 0.1667, 0.5388], ["Si", 0.1667, 0.5, 0.4968], ["Si", 0.3333, 0.8333, 0.4968], ["Si", 0.1667, 1.0, 0.4968], ["Si", 0.3333, 0.3333, 0.4968], ["Si", 0.5, 0.6667, 0.4968], ["Si", 0.5, 0.1667, 0.4968], ["Si", 0.6667, 0.5, 0.4968], ["Si", 0.8333, 0.8333, 0.4968], ["Si", 0.6667, 1.0, 0.4968], ["Si", 0.8333, 0.3333, 0.4968], ["Si", 0.0, 0.6667, 0.4968], ["Si", 0.0, 0.1667, 0.4968], ["C", 0.1667, 0.6667, 0.4828], ["C", 0.3333, 0.0, 0.4828], ["C", 0.1667, 0.1667, 0.4828], ["C", 0.3333, 0.5, 0.4828], ["C", 0.5, 0.8333, 0.4828], ["C", 0.5, 0.3333, 0.4828], ["C", 0.6667, 0.6667, 0.4828], ["C", 0.8333, 0.0, 0.4828], ["C", 0.6667, 0.1667, 0.4828], ["C", 0.8333, 0.5, 0.4828], ["C", 0.0, 0.8333, 0.4828], ["C", 0.0, 0.3333, 0.4828], ["Si", 0.1667, 0.6667, 0.4409], ["Si", 0.3333, 0.0, 0.4409], ["Si", 0.1667, 0.1667, 0.4409], ["Si", 0.3333, 0.5, 0.4409], ["Si", 0.5, 0.8333, 0.4409], ["Si", 0.5, 0.3333, 0.4409], ["Si", 0.6667, 0.6667, 0.4409], ["Si", 0.8333, 0.0, 0.4409], ["Si", 0.6667, 0.1667, 0.4409], ["Si", 0.8333, 0.5, 0.4409], ["Si", 0.0, 0.8333, 0.4409], ["Si", 0.0, 0.3333, 0.4409], ["C", 1.0, 0.5, 0.427], ["C", 0.1667, 0.8333, 0.427], ["C", 0.0, 0.0, 0.427], ["C", 0.1667, 0.3333, 0.427], ["C", 0.3333, 0.6667, 0.427], ["C", 0.3333, 0.1667, 0.427], ["C", 0.5, 0.5, 0.427], ["C", 0.6667, 0.8333, 0.427], ["C", 0.5, 1.0, 0.427], ["C", 0.6667, 0.3333, 0.427], ["C", 0.8333, 0.6667, 0.427], ["C", 0.8333, 0.1667, 0.427], ["Si", 1.0, 0.5, 0.3849], ["Si", 0.1667, 0.8333, 0.3849], ["Si", 0.0, 0.0, 0.3849], ["Si", 0.1667, 0.3333, 0.3849], ["Si", 0.3333, 0.6667, 0.3849], ["Si", 0.3333, 0.1667, 0.3849], ["Si", 0.5, 0.5, 0.3849], ["Si", 0.6667, 0.8333, 0.3849], ["Si", 0.5, 1.0, 0.3849], ["Si", 0.6667, 0.3333, 0.3849], ["Si", 0.8333, 0.6667, 0.3849], ["Si", 0.8333, 0.1667, 0.3849], ["C", 0.1667, 0.6667, 0.3709], ["C", 0.3333, 0.0, 0.3709], ["C", 0.1667, 0.1667, 0.3709], ["C", 0.3333, 0.5, 0.3709], ["C", 0.5, 0.8333, 0.3709], ["C", 0.5, 0.3333, 0.3709], ["C", 0.6667, 0.6667, 0.3709], ["C", 0.8333, 0.0, 0.3709], ["C", 0.6667, 0.1667, 0.3709], ["C", 0.8333, 0.5, 0.3709], ["C", 0.0, 0.8333, 0.3709], ["C", 0.0, 0.3333, 0.3709], ["H", 0.1667, 0.6667, 0.3472], ["H", 0.3333, 0.0, 0.3472], ["H", 0.1667, 0.1667, 0.3472], ["H", 0.3333, 0.5, 0.3472], ["H", 0.5, 0.8333, 0.3472], ["H", 0.5, 0.3333, 0.3472], ["H", 0.6667, 0.6667, 0.3472], ["H", 0.8333, 0.0, 0.3472], ["H", 0.6667, 0.1667, 0.3472], ["H", 0.8333, 0.5, 0.3472], ["H", 0.0, 0.8333, 0.3472], ["H", 0.0, 0.3333, 0.3472], ["Si", 0.9998, 0.4986, 0.9999], ["Si", 0.1639, 0.8328, 0.0001], ["Si", 0.9995, 0.9986, 0.9997], ["Si", 0.1644, 0.3311, 0.0008], ["Si", 0.3291, 0.6631, 0.0003], ["Si", 0.3309, 0.1657, 0.9995], ["Si", 0.4984, 0.5004, 0.0001], ["Si", 0.663, 0.8316, 0.9995], ["Si", 0.4991, 0.9971, 0.9995], ["Si", 0.6692, 0.3368, 0.9985], ["Si", 0.8307, 0.6668, 0.0009], ["Si", 0.8347, 0.1679, 0.999], ["C", 0.1649, 0.6667, 0.0136], ["C", 0.3324, 0.9994, 0.0132], ["C", 0.1649, 0.1654, 0.014], ["C", 0.3309, 0.4981, 0.0141], ["C", 0.497, 0.8306, 0.0138], ["C", 0.499, 0.3326, 0.0129], ["C", 0.6648, 0.6663, 0.0142], ["C", 0.832, 0.9986, 0.0129], ["C", 0.6658, 0.1664, 0.0126], ["C", 0.8349, 0.5017, 0.0137], ["C", 0.9985, 0.8328, 0.014], ["C", 0.9999, 0.3337, 0.0142], ["Si", 0.1662, 0.6667, 0.0558], ["Si", 0.3334, 0.0001, 0.0556], ["Si", 0.1663, 0.1664, 0.0559], ["Si", 0.3329, 0.4996, 0.056], ["Si", 0.4996, 0.8328, 0.0557], ["Si", 0.4999, 0.333, 0.0553], ["Si", 0.6663, 0.6667, 0.0559], ["Si", 0.833, 0.9996, 0.0553], ["Si", 0.6664, 0.1666, 0.0551], ["Si", 0.8337, 0.5002, 0.0557], ["Si", 0.9997, 0.8332, 0.056], ["Si", 0.9999, 0.3335, 0.0559], ["C", 0.1667, 0.5, 0.0698], ["C", 0.3333, 0.8333, 0.0698], ["C", 0.1667, 1.0, 0.0698], ["C", 0.3333, 0.3333, 0.0698], ["C", 0.5, 0.6667, 0.0698], ["C", 0.5, 0.1667, 0.0698], ["C", 0.6667, 0.5, 0.0698], ["C", 0.8333, 0.8333, 0.0698], ["C", 0.6667, 1.0, 0.0698], ["C", 0.8333, 0.3333, 0.0698], ["C", 0.0, 0.6667, 0.0698], ["C", 0.0, 0.1667, 0.0698], ["Si", 0.1667, 0.5, 0.1118], ["Si", 0.3333, 0.8333, 0.1118], ["Si", 0.1667, 1.0, 0.1118], ["Si", 0.3333, 0.3333, 0.1118], ["Si", 0.5, 0.6667, 0.1118], ["Si", 0.5, 0.1667, 0.1118], ["Si", 0.6667, 0.5, 0.1118], ["Si", 0.8333, 0.8333, 0.1118], ["Si", 0.6667, 1.0, 0.1118], ["Si", 0.8333, 0.3333, 0.1118], ["Si", 0.0, 0.6667, 0.1118], ["Si", 0.0, 0.1667, 0.1118], ["C", 0.1667, 0.6667, 0.1258], ["C", 0.3333, 0.0, 0.1258], ["C", 0.1667, 0.1667, 0.1258], ["C", 0.3333, 0.5, 0.1258], ["C", 0.5, 0.8333, 0.1258], ["C", 0.5, 0.3333, 0.1258], ["C", 0.6667, 0.6667, 0.1258], ["C", 0.8333, 0.0, 0.1258], ["C", 0.6667, 0.1667, 0.1258], ["C", 0.8333, 0.5, 0.1258], ["C", 0.0, 0.8333, 0.1258], ["C", 0.0, 0.3333, 0.1258], ["Si", 0.1667, 0.6667, 0.1678], ["Si", 0.3333, 0.0, 0.1678], ["Si", 0.1667, 0.1667, 0.1678], ["Si", 0.3333, 0.5, 0.1678], ["Si", 0.5, 0.8333, 0.1678], ["Si", 0.5, 0.3333, 0.1678], ["Si", 0.6667, 0.6667, 0.1678], ["Si", 0.8333, 0.0, 0.1678], ["Si", 0.6667, 0.1667, 0.1678], ["Si", 0.8333, 0.5, 0.1678], ["Si", 0.0, 0.8333, 0.1678], ["Si", 0.0, 0.3333, 0.1678], ["C", 1.0, 0.5, 0.1816], ["C", 0.1667, 0.8333, 0.1816], ["C", 0.0, 0.0, 0.1816], ["C", 0.1667, 0.3333, 0.1816], ["C", 0.3333, 0.6667, 0.1816], ["C", 0.3333, 0.1667, 0.1816], ["C", 0.5, 0.5, 0.1816], ["C", 0.6667, 0.8333, 0.1816], ["C", 0.5, 1.0, 0.1816], ["C", 0.6667, 0.3333, 0.1816], ["C", 0.8333, 0.6667, 0.1816], ["C", 0.8333, 0.1667, 0.1816], ["Si", 1.0, 0.5, 0.2237], ["Si", 0.1667, 0.8333, 0.2237], ["Si", 0.0, 0.0, 0.2237], ["Si", 0.1667, 0.3333, 0.2237], ["Si", 0.3333, 0.6667, 0.2237], ["Si", 0.3333, 0.1667, 0.2237], ["Si", 0.5, 0.5, 0.2237], ["Si", 0.6667, 0.8333, 0.2237], ["Si", 0.5, 1.0, 0.2237], ["Si", 0.6667, 0.3333, 0.2237], ["Si", 0.8333, 0.6667, 0.2237], ["Si", 0.8333, 0.1667, 0.2237], ["C", 0.1667, 0.6667, 0.2377], ["C", 0.3333, 0.0, 0.2377], ["C", 0.1667, 0.1667, 0.2377], ["C", 0.3333, 0.5, 0.2377], ["C", 0.5, 0.8333, 0.2377], ["C", 0.5, 0.3333, 0.2377], ["C", 0.6667, 0.6667, 0.2377], ["C", 0.8333, 0.0, 0.2377], ["C", 0.6667, 0.1667, 0.2377], ["C", 0.8333, 0.5, 0.2377], ["C", 0.0, 0.8333, 0.2377], ["C", 0.0, 0.3333, 0.2377], ["H", 0.1667, 0.6667, 0.2614], ["H", 0.3333, 0.0, 0.2614], ["H", 0.1667, 0.1667, 0.2614], ["H", 0.3333, 0.5, 0.2614], ["H", 0.5, 0.8333, 0.2614], ["H", 0.5, 0.3333, 0.2614], ["H", 0.6667, 0.6667, 0.2614], ["H", 0.8333, 0.0, 0.2614], ["H", 0.6667, 0.1667, 0.2614], ["H", 0.8333, 0.5, 0.2614], ["H", 0.0, 0.8333, 0.2614], ["H", 0.0, 0.3333, 0.2614], ["O", 0.5752, 0.8712, 0.6984], ["O", 0.3037, 0.1505, 0.7437], ["O", 0.314, 0.1551, 0.9629], ["O", 0.3766, 0.8923, 0.7471], ["O", 0.3173, 0.5332, 0.8534], ["O", 0.1553, 0.0179, 0.9127], ["Ga", 0.1588, 0.1685, 0.9391], ["In", 0.3407, 0.0078, 0.9346], ["O", 0.6472, 0.8208, 0.9631], ["Ga", 0.5203, 0.5798, 0.7185], ["Ga", 0.9219, 0.3462, 0.8278], ["O", 0.0387, 0.6298, 0.7422], ["Ga", 0.1038, 0.5478, 0.7708], ["O", 0.449, 0.0868, 0.7012], ["O", 0.9121, 0.3072, 0.7556], ["O", 0.9877, 0.494, 0.6453], ["Ga", 0.6072, 0.6235, 0.7816], ["O", 0.9968, 0.1668, 0.9139], ["O", 0.2296, 0.965, 0.7937], ["O", 0.0162, 0.9968, 0.9629], ["Ga", 0.992, 0.2173, 0.7809], ["O", 0.6846, 0.3585, 0.9632], ["O", 0.6572, 0.0001, 0.9136], ["Ga", 0.8231, 0.9882, 0.905], ["O", 0.9978, 0.9983, 0.6456], ["O", 0.1756, 0.2056, 0.6916], ["O", 0.6691, 0.517, 0.9167], ["O", 0.6746, 0.5976, 0.819], ["O", 0.5, 0.3629, 0.8648], ["Ga", 0.4837, 0.2492, 0.7247], ["O", 0.155, 0.8291, 0.9628], ["In", 0.6646, 0.9933, 0.8335], ["O", 0.8293, 0.826, 0.9171], ["O", 0.3383, 0.1669, 0.6461], ["O", 0.0293, 0.9705, 0.8452], ["Ga", 0.4447, 0.7926, 0.6677], ["O", 0.2185, 0.5092, 0.7453], ["Ga", 0.2117, 0.7965, 0.7239], ["O", 0.4503, 0.8516, 0.8227], ["O", 0.8395, 0.6752, 0.6454], ["O", 0.4572, 0.9624, 0.6471], ["Ga", 0.7483, 0.8659, 0.6849], ["O", 0.5392, 0.1046, 0.7979], ["Ga", 0.8214, 0.5688, 0.804], ["Ga", 0.9998, 0.8306, 0.6665], ["O", 0.2229, 0.6997, 0.7964], ["O", 0.6575, 0.6609, 0.6906], ["O", 0.9414, 0.0436, 0.7578], ["Ga", 0.3764, 0.908, 0.7881], ["O", 0.616, 0.7385, 0.7488], ["Ga", 0.8416, 0.3579, 0.6698], ["O", 0.6597, 0.845, 0.6465], ["Ga", 0.6727, 0.5128, 0.6699], ["O", 0.4058, 0.2831, 0.8118], ["Ga", 0.2874, 0.1558, 0.7837], ["Ga", 0.7091, 0.2248, 0.7756], ["O", 0.831, 0.3371, 0.9156], ["Ga", 0.3381, 0.5028, 0.9387], ["Ga", 0.3756, 0.3958, 0.841], ["Ga", 0.4986, 0.3557, 0.9061], ["O", 0.8522, 0.1776, 0.9636], ["O", 0.7177, 0.8601, 0.8021], ["Ga", 0.3421, 0.3488, 0.6707], ["O", 0.4877, 0.9782, 0.963], ["Ga", 0.5032, 0.8375, 0.9355], ["O", 0.6817, 0.3555, 0.6464], ["Ga", 0.0187, 0.1845, 0.667], ["O", 0.0166, 0.3611, 0.6938], ["Ga", 0.1566, 0.6585, 0.9356], ["Ga", 0.7415, 0.922, 0.7629], ["Ga", 0.8227, 0.5202, 0.7348], ["Ga", 0.9736, 0.3142, 0.9368], ["Ga", 0.8141, 0.4882, 0.9351], ["O", 0.4958, 0.5156, 0.9639], ["O", 0.1994, 0.2623, 0.8618], ["O", 0.1622, 0.8529, 0.6448], ["In", 0.817, 0.8051, 0.8385], ["O", 0.6595, 0.1595, 0.8595], ["O", 0.2672, 0.7119, 0.695], ["O", 0.5057, 0.378, 0.6957], ["O", 0.7947, 0.3866, 0.8065], ["In", 0.0784, 0.0382, 0.7214], ["O", 0.1795, 0.3291, 0.644], ["Ga", 0.3259, 0.012, 0.6682], ["O", 0.8193, 0.5057, 0.6947], ["O", 0.1696, 0.9115, 0.6988], ["In", 0.4975, 0.1881, 0.8402], ["O", 0.6579, 0.3232, 0.7471], ["O", 0.4942, 0.6671, 0.9186], ["O", 0.1591, 0.4777, 0.9166], ["O", 0.7864, 0.6112, 0.7658], ["O", 0.1658, 0.3277, 0.9634], ["O", 0.8621, 0.1875, 0.6458], ["O", 0.3137, 0.6486, 0.9633], ["O", 0.911, 0.8504, 0.6995], ["Ga", 0.9837, 0.8254, 0.9383], ["O", 0.9647, 0.7145, 0.8262], ["Ga", 0.1541, 0.4012, 0.8777], ["O", 0.6827, 0.0547, 0.7503], ["Ga", 0.6702, 0.1736, 0.9014], ["O", 0.9887, 0.6608, 0.9209], ["O", 0.339, 0.6487, 0.6432], ["O", 0.078, 0.4159, 0.8007], ["O", 0.5026, 0.1814, 0.9094], ["O", 0.826, 0.6758, 0.9639], ["Ga", 0.3084, 0.4356, 0.7683], ["Ga", 0.3342, 0.6521, 0.8216], ["Ga", 0.5682, 0.0241, 0.716], ["O", 0.7262, 0.2058, 0.6979], ["O", 0.1799, 0.2522, 0.7814], ["O", 0.4796, 0.463, 0.7524], ["O", 0.7611, 0.9264, 0.8653], ["O", 0.9888, 0.3854, 0.864], ["O", 0.5014, 0.4811, 0.6446], ["O", 0.288, 0.0182, 0.8548], ["Ga", 0.1944, 0.5168, 0.7027], ["O", 0.0071, 0.4962, 0.9625], ["O", 0.3558, 0.5076, 0.6947], ["Ga", 0.8737, 0.2136, 0.7192], ["O", 0.3227, 0.3368, 0.918], ["Ga", 0.6577, 0.67, 0.9375], ["Ga", 0.1685, 0.0827, 0.8733], ["Ga", 0.1348, 0.89, 0.8291], ["O", 0.4134, 0.5571, 0.7998], ["O", 0.8376, 0.1626, 0.8081], ["O", 0.8867, 0.0683, 0.6986], ["O", 0.3248, 0.8146, 0.918]]}, "definitions": "The barrier for holes is the channel's valence edge less the insulator's, and that for electrons is the insulator's conduction edge less the channel's. By our own rule, the glass's valence edge passes over one filled level for every 20 anions, which in oxides usually puts it 0.2 to 0.7 eV under the highest, and with nitrogen can put it further. Its conduction edge passes over up to as many empty levels that are spread over fewer than ten atoms.", "run_times": ["r²SCAN and HSE06 on the channel's crystal (8 atoms): 8 s on 16 vCPUs (Intel Xeon).", "melt, quench and vibrations of the glass with PET-MAD, 6 runs (125 atoms): 2,489 to 2,679 s each on 4 vCPUs (AMD EPYC).", "r²SCAN relaxation of the glass in the DFT code, 6 runs (125 atoms): 216 to 1,384 s each on 16 vCPUs (AMD EPYC, Intel Xeon).", "levels of the glass in the DFT code, once with HSE06 and twice with dielectric-dependent PBE0, 6 runs (125 atoms): 397 to 1,315 s each on 16 vCPUs (AMD EPYC, Intel Xeon).", "melt and quench of the insulator on the channel with PET-MAD, 10 runs (295 atoms): 1,410 to 2,205 s each on 16 vCPUs (AMD EPYC).", "r²SCAN relaxation of the stack in the DFT code, 10 runs (391 atoms): 212 to 518 s each on 16 vCPUs (Intel Xeon)."]}